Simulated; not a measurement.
{"formula": "Na3HfF7", "space_group": "Cm", "property": "spin–orbit splittings at the band edges", "method": {"name": "r²SCAN with spin–orbit coupling", "program": "dft", "known_error": "In our tests on 11 semiconductors with no atom heavier than tellurium, r²SCAN's split-off energies were typically 5% under the measured ones (in Carrier and Wei, arXiv:cond-mat/0403409), while its gaps are usually too narrow, and its spin splittings have had only one test against measurement (Sakano et al., arXiv:1205.3005)."}, "notes": ["The bands, and so the gap, were made self-consistent with spin–orbit coupling, with no atom moved.", "Coordinates of k are in the reciprocal axes of the conventional cell.", "The remaining notes are on the crystal's structure and ground state.", "The gap of a halide in r²SCAN is typically 25 to 35% too narrow, by our tests."], "structure": {"cell": {"a": 7.568, "b": 7.704, "c": 6.193, "beta": 124.07}, "sites": [["Na", "2a", 0, 0, 0], ["Na", "4b", 0.0234, 0.2692, 0.5591], ["Hf", "2a", 0.469, 0, 0.0208], ["F", "2a", 0.1396, 0, 0.7593], ["F", "2a", 0.3607, 0, 0.2621], ["F", "2a", 0.662, 0, 0.8855], ["F", "4b", 0.1724, 0.3252, 0.2989], ["F", "4b", 0.3912, 0.2311, 0.8203]], "relaxed_in": "r²SCAN", "starting_structure": "a calculated one from the Materials Project"}, "values": {"r²SCAN_gap_without_the_coupling_eV": 7.13, "r²SCAN_gap_with_the_coupling_eV": 7.13, "valence_top_at": "zone-boundary point k = (0, 0, 0.5)", "conduction_bottom_at": "Γ", "valence_spin_splitting_meV": 0, "valence_spin_splitting_coefficient_α_eV_Å": "under 0.05", "conduction_spin_splitting_meV": 0, "conduction_spin_splitting_coefficient_α_eV_Å": "under 0.05"}, "ground_state": {"method": "r²SCAN", "program": "dft", "energy_above_hull_meV_per_atom": 15, "magnetic_order": "none"}, "notes_on_the_results": {"notes": ["Without the coupling, neither edge is a threefold level that lies clear of the other bands, so no split-off energy is given.", "Spins at the valence edge: the band's two branches lie within 1 meV of each other. Near the zone-boundary point k = (0, 0, 0.5) they have no splitting that is linear in k, or one with a coefficient under 0.05 eV Å. The fit gives about 0.007, which is too small to be resolved here.", "Spins at the conduction edge: the band's two branches lie within 1 meV of each other. Near Γ they have no splitting that is linear in k, or one with a coefficient under 0.05 eV Å. The fit gives about 0.005, which is too small to be resolved here."]}, "run_times": {"this_property": ["r²SCAN+SOC single point with band energies (11 atoms, 60 k-points, with a search for the band edges over many further k-points): 34 s on 16 vCPUs (Intel Xeon)."]}}